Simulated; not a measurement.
{"formula": "AgZn2InTe4", "space_group": "I-42m", "property": "point defect", "of": {"defect": "interstitial H"}, "method": {"name": "HSE06 supercell at one k-point, with the atoms held where r²SCAN+rVV10 left them after a search in PBEsol, and corrected for its size", "program": "VASP 6.6.1, with our DFT code for the band gap and the permittivities, and pydefect 0.10.1 for the correction", "known_error": "Hydrogen's levels were 0.09 eV from measured ones on average in eight semiconductors."}, "notes": ["Charges from +1 to −1 were calculated, in a supercell of 48 atoms whose images lie 11.7 Å apart. There, at one mean-value k-point, away from Γ, VASP relaxed ten defect structures with PBEsol, and then, with r²SCAN+rVV10, the best at each charge that the defect held. A relaxation stops, often at its first step in the second functional, once it is predicted to gain under 4 meV more in the first or 8 meV in the second, and that gain is counted. One that runs out of steps may have up to 50 meV left. The size correction (after Kumagai and Oba) uses a static permittivity of 11.1 to 11.4 by axis.", "Only its likeliest places were calculated, so a lower one may have been missed. Only the nearest neighbours are listed, so longer bonds may be left out.", "The remaining notes are on the crystal's structure and ground state.", "r²SCAN+rVV10 puts Cu's and Ag's filled d levels too high, so such a compound's gap is typically 0.6 to 1.1 eV too narrow, and can close.", "With spin–orbit coupling a gap in r²SCAN+rVV10 is usually too narrow, so it needn't be nearer the real one than the gap without."], "values": {"host_band_gap_eV": 1.53, "stable_charges": [1, -1], "transition_levels": [{"charges": "+1/-1", "above_valence_band_eV": 1.01, "below_conduction_band_eV": 0.52}]}, "structure": {"cell": {"a": 6.259, "c": 12.526}, "sites": [["Ag", "2a", 0, 0, 0], ["Zn", "4d", 0, 0.5, 0.25], ["In", "2b", 0, 0, 0.5], ["Te", "8i", 0.2472, 0.2472, 0.1335]], "relaxed_in": "r²SCAN+rVV10", "starting_structure": "a calculated one from the Materials Project"}, "ground_state": {"method": "r²SCAN+rVV10", "program": "our DFT code", "energy_above_hull_meV_per_atom": 10, "magnetic_order": "none"}, "notes_on_the_results": {"notes": ["VASP then ran HSE06 on three of the defect's structures and on the perfect cell, with the atoms held. Those are the states that were stable in r²SCAN or might become so, and the hybrid hasn't tested any other charge. The valence-band top is the perfect cell's highest level, moved by r²SCAN's step from its k-point to the true top, and the gap of 1.5 eV is HSE06's by our DFT code. These values leave out spin–orbit coupling, which narrows the ground state's gap by 0.24 eV.", "As the Fermi level rises through the gap, the defect's charge goes from +1 to −1. (+1/−1) lies 1.01 eV above the valence-band top and 0.52 eV below the conduction-band bottom. It takes more than one electron at once (negative U), and there the charge 0 lies 0.51 eV higher by a hydrogen-like estimate.", "Counting from the valence-band top, the study from r²SCAN+rVV10's energies, in the same gap, has (+1/−1) at 0.86 eV.", "At a charge of +1, it has 1 Te at 1.74 Å and 1 Ag at 1.89 Å. At a charge of −1, it has 1 Zn at 1.62 Å and 1 In at 2.09 Å, and one Zn atom has moved 1.2 Å towards it."]}, "run_times": {"this_property": ["Our DFT code, r²SCAN single point, 2 runs (8 atoms): 7 s (36 k-points) and 28 s (147 k-points) on 4 vCPUs.", "Our DFT code, r²SCAN single point with band energies, 2 runs (8 atoms, 36 k-points): 11 s (bands at 10 k-points) and 14 s (bands at 39 k-points) on 4 vCPUs (Intel Xeon 6975P-C).", "Our DFT code, HSE06 single point with band energies (8 atoms, 75 k-points, bands at 3 k-points): 88 s on 16 vCPUs (AMD EPYC).", "Our DFT code, r²SCAN single point with band energies (8 atoms, 75 k-points, bands at 4 k-points): 11 s on 4 vCPUs (AMD EPYC).", "Our DFT code, r²SCAN DFPT Γ-point phonons, permittivity and Born charges with their ground state (8 atoms, 5×5×5 k-mesh, 7×7×7 k-mesh for the density and further k-points of its own for the field's response): 1.7 min on 16 vCPUs (AMD EPYC).", "pydefect, finite-size charge corrections, 13 runs: 2 to 3 s each on 4 vCPUs (AMD EPYC), summing to 33 s.", "Its runs, timed or not, include those on the perfect crystal, and the semilocal search for the defect's structures."]}}